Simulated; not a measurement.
{"material": "amorphous Hf₅₄Si₂₈Al₁₃Zr₅ oxide", "family": "amorphous high-κ oxides", "design": {"base": "Hf", "second": "Zr", "second_percent": 5, "third": "Al", "third_percent": 13, "fourth": "Si", "fourth_percent": 28, "nitrogen": 0}, "nominal_atomic_percent": {"Al": 4.43, "Hf": 18.4, "O": 65.93, "Si": 9.54, "Zr": 1.7}, "method": "One cell of this glass, which learned potentials quenched from the melt and DFT then relaxed. One cell's values scatter about the glass's. Springs kept the hot anions from pairing. So fast a quench leaves more disorder than a real glass has, and the composition may really crystallise or unmix. VASP then calculated the cells in r²SCAN+rVV10 at one k-point, without spin. A cell counts as relaxed if no force is over 0.15 eV/Å. A learned potential proposes how the ions follow a strain or a field, and directions in which it slides are pinned. That can leave one cell's modulus a fifth too high. The moduli are Voigt's averages, an upper bound. Neighbours are counted within 1.32 times the cation's usual distance to its three nearest anions, and their means are over the cations. The mean bond length averages each kind of bond's median. The formation energy is from the elements' crystals and molecules, whose runs had their own cutoff and k-meshes, with no correction. The electrons' responses are plain r²SCAN's. The spectrum is of independent electrons on a finer mesh, with the empty bands raised by HSE06's shift. Tauc's line is fitted where α is 30,000 to 200,000 per cm, and no gap is given where it ends well below the cells' lowest transitions. The index is at 633 nm, from ε∞ in a finite field, with that spectrum's dispersion.", "check_against_measurements": {"summary": "Against measurements on dense films and bulk glasses of oxides and oxynitrides, this method's mean error, and its root-mean-square error in a change, were: density 1% low and 5% (45 cases); Young's modulus 18% low and 21% (29 cases); index 1% high and 3% (34 cases); dielectric constant κ 3% low and 37% (76 cases); Tauc gap 13% low and 23% (31 cases, and 1 with no value). Over amorphous materials of all sorts, they were 1% high and 2% for 50 bond lengths, and 1% high and 13% for 53 coordination numbers. No formation energy or thermal conductivity was compared.", "properties": {"density": {"bar": "met", "least_change_taken_as_resolved": "12%"}, "Young's modulus": {"bar": "missed, with an error in a change of 21% (23% among films), against a bar of 11% and 64% for predicting no change", "least_change_taken_as_resolved": "26%"}, "refractive index": {"bar": "missed, with an error in a change of 4.1% among films, against a bar of 3.5% and 19% for predicting no change", "least_change_taken_as_resolved": "7%"}, "dielectric constant κ": {"bar": "missed, with an error in a change of 37% (45% among films), against a bar of 15% and 90% for predicting no change", "least_change_taken_as_resolved": "57%"}, "Tauc gap": {"bar": "missed, with an error in a change of 23%, against a bar of 9% and 39% for predicting no change", "least_change_taken_as_resolved": "26%"}, "mean bond length": {"bar": "missed, with an error in a change of 2.7% among films, against a bar of 2% and 22% for predicting no change", "least_change_taken_as_resolved": "4%"}, "mean coordination number": {"bar": "missed, with an error in a change of 13% (15% among films), against a bar of 10% and 69% for predicting no change", "least_change_taken_as_resolved": "17%"}}}, "atoms_in_the_cell": {"Al": 4, "Hf": 19, "O": 66, "Si": 10, "Zr": 1}, "density_g_per_cm3": 6.365, "youngs_modulus_gpa": 108.164, "mean_coordination": 5.382, "mean_bond_length_angstrom": 1.971, "formation_energy_ev_per_atom": -3.404, "bulk_modulus_gpa": 82.553, "shear_modulus_gpa": 42.198, "failures": [], "structure_from_the_learned_potential": {"cubic_cell_side_angstrom": 10.898, "positions_angstrom": {"Al": [[7.599, 2.899, 10.165], [0.833, 5.764, 0.642], [0.122, 1.427, 0.91], [5.841, 9.259, 10.863]], "Hf": [[0.0, 9.006, 0.682], [5.626, 0.095, 2.276], [3.379, 10.337, 7.003], [5.065, 4.979, 0.48], [3.11, 8.01, 1.489], [3.835, 7.474, 8.914], [4.248, 2.566, 8.837], [8.506, 6.211, 0.634], [2.319, 0.097, 2.375], [8.876, 7.129, 5.879], [7.269, 4.732, 3.291], [9.061, 10.414, 6.413], [1.421, 4.093, 6.105], [4.381, 2.977, 3.483], [6.443, 5.194, 8.462], [5.359, 7.784, 5.95], [9.749, 5.264, 8.567], [6.889, 8.02, 3.329], [1.151, 1.805, 8.316]], "O": [[8.199, 1.288, 9.915], [5.148, 7.549, 3.991], [1.796, 1.819, 1.101], [5.847, 4.083, 4.708], [10.513, 6.903, 4.432], [5.11, 5.849, 6.5], [8.128, 5.766, 7.233], [3.828, 6.197, 1.421], [3.836, 3.348, 0.06], [2.376, 9.984, 0.401], [0.21, 4.432, 4.573], [1.459, 1.449, 3.625], [2.87, 3.754, 2.508], [8.019, 2.937, 3.461], [4.913, 10.811, 0.061], [6.743, 10.121, 3.795], [1.22, 8.447, 6.32], [6.73, 5.761, 10.478], [2.57, 3.236, 8.017], [4.494, 5.614, 9.309], [5.134, 9.966, 5.846], [0.25, 10.727, 1.652], [1.886, 7.202, 8.669], [10.23, 5.538, 10.581], [10.549, 6.68, 7.27], [4.467, 8.13, 10.762], [5.582, 3.992, 2.222], [9.728, 2.057, 1.733], [7.191, 8.314, 5.523], [2.847, 1.207, 9.705], [3.919, 9.651, 2.471], [1.47, 8.845, 2.748], [5.954, 3.357, 9.763], [5.416, 3.619, 7.362], [3.492, 3.753, 5.355], [5.424, 1.243, 4.282], [9.293, 5.269, 2.567], [8.234, 4.048, 8.991], [6.246, 7.436, 8.158], [1.15, 2.033, 6.164], [3.987, 1.331, 2.29], [9.402, 7.902, 1.301], [3.627, 9.668, 8.986], [0.091, 3.912, 7.72], [1.616, 0.062, 7.683], [9.934, 9.999, 10.143], [3.757, 8.244, 7.037], [0.877, 5.88, 2.374], [10.716, 0.0, 5.18], [1.478, 4.237, 0.211], [8.611, 7.076, 9.529], [2.331, 10.534, 5.076], [10.822, 1.531, 10.029], [7.092, 9.297, 9.71], [9.449, 8.958, 5.021], [8.6, 8.763, 7.553], [1.402, 7.482, 0.387], [6.946, 6.387, 2.014], [7.091, 1.263, 1.647], [7.902, 3.633, 0.872], [6.432, 9.134, 1.592], [7.436, 0.48, 6.023], [4.406, 1.028, 7.589], [2.046, 5.932, 6.4], [7.783, 6.278, 4.443], [9.848, 0.626, 7.905]], "Si": [[6.181, 0.064, 5.102], [7.656, 8.155, 8.76], [4.903, 4.33, 5.996], [1.253, 7.082, 7.188], [8.213, 2.391, 1.963], [1.203, 0.851, 5.074], [9.552, 0.547, 9.514], [2.495, 3.302, 1.005], [10.662, 5.546, 3.461], [3.416, 10.674, 10.239]], "Zr": [[0.52, 8.878, 4.557]]}}, "structure_relaxed_by_dft": {"cubic_cell_side_angstrom": 10.873, "positions_angstrom": {"Al": [[7.59, 2.898, 10.152], [0.859, 5.751, 0.622], [0.126, 1.416, 0.919], [5.831, 9.244, 10.827]], "Hf": [[0.031, 8.98, 0.724], [5.609, 0.096, 2.262], [3.348, 10.289, 6.994], [5.075, 4.95, 0.468], [3.121, 7.981, 1.514], [3.82, 7.444, 8.905], [4.246, 2.557, 8.818], [8.492, 6.199, 0.631], [2.32, 0.11, 2.4], [8.862, 7.118, 5.863], [7.255, 4.719, 3.28], [9.027, 10.4, 6.378], [1.431, 4.085, 6.104], [4.359, 2.976, 3.474], [6.436, 5.183, 8.434], [5.332, 7.765, 5.921], [9.731, 5.259, 8.554], [6.896, 8.011, 3.314], [1.152, 1.813, 8.311]], "O": [[8.184, 1.285, 9.909], [5.135, 7.529, 3.956], [1.798, 1.801, 1.099], [5.829, 4.08, 4.693], [10.501, 6.893, 4.416], [5.096, 5.83, 6.496], [8.109, 5.768, 7.225], [3.812, 6.157, 1.392], [3.832, 3.323, 0.051], [2.367, 9.962, 0.427], [0.212, 4.414, 4.568], [1.468, 1.507, 3.621], [2.856, 3.749, 2.495], [7.997, 2.92, 3.474], [4.894, 10.79, 0.055], [6.727, 10.103, 3.788], [1.212, 8.453, 6.317], [6.727, 5.755, 10.44], [2.582, 3.24, 7.988], [4.486, 5.582, 9.286], [5.085, 9.926, 5.808], [0.253, 10.71, 1.692], [1.87, 7.153, 8.655], [10.22, 5.534, 10.559], [10.523, 6.66, 7.241], [4.462, 8.112, 10.747], [5.573, 3.968, 2.213], [9.722, 2.083, 1.733], [7.163, 8.298, 5.496], [2.826, 1.207, 9.68], [3.921, 9.636, 2.484], [1.457, 8.806, 2.719], [5.948, 3.355, 9.757], [5.416, 3.593, 7.345], [3.478, 3.736, 5.353], [5.388, 1.238, 4.267], [9.276, 5.258, 2.567], [8.226, 4.036, 8.972], [6.225, 7.423, 8.137], [1.154, 2.033, 6.165], [3.979, 1.34, 2.269], [9.385, 7.887, 1.327], [3.583, 9.631, 8.971], [0.106, 3.898, 7.723], [1.594, 0.061, 7.658], [9.935, 9.969, 10.146], [3.73, 8.203, 7.029], [0.891, 5.865, 2.354], [10.666, 0.028, 5.151], [1.476, 4.213, 0.183], [8.602, 7.075, 9.507], [2.292, 10.509, 5.022], [10.799, 1.52, 10.014], [7.067, 9.306, 9.657], [9.416, 8.942, 4.991], [8.583, 8.74, 7.513], [1.427, 7.463, 0.378], [6.929, 6.368, 2.004], [7.085, 1.259, 1.639], [7.884, 3.647, 0.887], [6.433, 9.115, 1.576], [7.382, 0.481, 6.036], [4.392, 0.995, 7.589], [2.043, 5.935, 6.352], [7.764, 6.258, 4.443], [9.811, 0.602, 7.891]], "Si": [[6.144, 0.063, 5.094], [7.64, 8.144, 8.729], [4.893, 4.312, 5.986], [1.249, 7.073, 7.164], [8.201, 2.387, 1.971], [1.178, 0.877, 5.052], [9.531, 0.533, 9.501], [2.49, 3.283, 0.993], [10.656, 5.53, 3.45], [3.39, 10.65, 10.221]], "Zr": [[0.517, 8.873, 4.537]]}}, "run_times": ["melt and quench on the learned potential PET-MAD-S 1.6 (with VASP's single points, to correct its pressure), 6 runs (97 to 103 atoms): 6,548 to 10,581 s each on 4 vCPUs (AMD EPYC).", "r²SCAN+rVV10 relaxation in VASP, 6 runs (97 to 103 atoms): 304 to 579 s each on 16 vCPUs (AMD EPYC, Intel Xeon).", "r²SCAN response to a field in VASP, 4 runs (97 to 102 atoms): 880 to 1,680 s each on 16 vCPUs (AMD EPYC, Intel Xeon).", "r²SCAN+rVV10 force constants in VASP, 4 runs (97 to 102 atoms): 529 to 699 s each on 16 vCPUs (AMD EPYC).", "r²SCAN+rVV10 elastic constants in VASP, 6 runs (97 to 103 atoms): 734 to 1,731 s each on 16 vCPUs (AMD EPYC, Intel Xeon).", "HSE06 levels in VASP, 4 runs (97 to 102 atoms): 211 to 293 s each on 16 vCPUs (AMD EPYC).", "r²SCAN optical spectrum in VASP, 4 runs (97 to 102 atoms): 480 to 730 s each on 16 vCPUs (AMD EPYC, Intel Xeon)."]}